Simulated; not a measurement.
{"formula": "MgTiCoNi", "space_group": "F-43m", "property": "optical response and colour of a metal", "method": {"name": "r²SCAN", "program": "dft", "known_error": "In our tests on 21 metals, its reflectance near 633 nm missed the measured one by 4 percentage points in the median, but by 19 to 28 in copper, TiN and AuAl₂, and in an earlier test by 38 in VN."}, "notes": ["The spectrum is that of independent particles, without local fields or spin–orbit coupling. The free electrons' damping isn't calculated, but taken as 0.1 eV. The transitions between bands are smeared by 0.1 eV, and their lifetimes, which would smooth peaks and dips, are left out.", "A reflectance is a flat surface's at normal incidence, and the colour is that of its mirror reflection in daylight. They and ε are means over polarisations. The film is free-standing and has that mean ε, and the sunlight is AM1.5G. The sphere is far smaller than the wavelength, and a value for a range is a mean over photon energy. The dip is the lowest clear local minimum from 390 to 750 nm, and its place is only rough.", "These are the figures of the magnetic order that is given, and can change much with that order. The plasma energy and colour can be far off if the moments are false. Its magnetic order, with its orbitals, has less symmetry than the structure, and so adds to any difference between polarisations. Domains, or warmth, would average that part out.", "The lowest plasmon is taken as the first energy at which ε₁ rises through zero with an ε₂ under 2, or under 5 if that zero is sharp. The strongest peak of energy loss can lie far higher. Over 8 eV ε₁ often grazes zero, so the plasmon can be many eV wide, and another zero could have counted. Its energy hasn't been tested against measurement.", "The remaining notes are on the crystal's structure and ground state.", "r²SCAN puts the magnetic metals Cr, Fe and Co too low in energy beside many of their compounds, so one that has been made can seem unstable, most of all where that element is among its competing phases.", "r²SCAN can give a metal moments that are too large, or that the real one lacks, and can choose the wrong order."], "values": {"unscreened_plasma_energy_of_free_electrons_eV": 3.9, "lowest_plasmon_eV": 15.08, "interband_onset_eV": null, "reflectance_percent": {"450 nm": 51, "550 nm": 54, "633 nm": 57, "650 nm": 56}, "permittivity_at_633_nm": {"ε1": 3.1, "ε2": 27}, "dip_in_reflectance": {"wavelength_nm": 460, "reflectance_percent": 51}, "interband_ε2": {"0.5 eV": 38, "0.75 eV": 19, "1 eV": 21, "1.25 eV": 21, "1.5 eV": 24, "2 eV": 26, "3 eV": 20, "5 eV": 5.5}, "colour_CIELAB": {"L*": 79, "a*": 2, "b*": 2, "C*": 3}, "sunlight_absorbed_by_an_opaque_piece_percent": 45, "daylight_through_a_10_nm_film_percent": 20, "width_of_hyperbolic_range_eV": null, "absorption_of_a_small_sphere_in_water_um2_per_um3": {"400 to 700 nm": 12, "700 to 1350 nm": 4.9}, "mean_interband_ε2_from_800_to_2500_nm": 22}, "structure": {"cell": {"a": 5.979}, "sites": [["Mg", "4a", 0, 0, 0], ["Ti", "4b", 0.5, 0.5, 0.5], ["Co", "4c", 0.25, 0.25, 0.25], ["Ni", "4d", 0.75, 0.75, 0.75]], "relaxed_in": "r²SCAN", "starting_structure": "a calculated one from the Alexandria database"}, "ground_state": {"method": "r²SCAN", "program": "dft", "energy_above_hull_meV_per_atom": 78, "magnetic_order": "antiferromagnetic"}, "notes_on_the_results": {"notes": ["The mean ε₁ first rises through zero at 0.89 eV, but with an ε₂ of 22 that is too damped to count as a plasmon. The lowest zero that is sharp, or has little loss, is the plasmon at 15.08 eV.", "Up to 8 eV, the mean ε₂ of the transitions between bands has local peaks of 27 at 1.8 eV, 5.7 at 6.6 eV and 5.9 at 7.5 eV. It is already over 1 at 0.3 eV, the lowest energy that is looked at, so no onset is given. A clear window, in which it stays under 1 just above the plasmon, is looked for only where the plasmon lies under 5 eV.", "The absorption of a small sphere of it in water has no strong, clear peak between 0.5 and 5 eV, but rises to 96 μm² per μm³ by 5 eV. The sphere's plasmon needs ε₁ near −3.5 and a small ε₂.", "From 2.39 eV to 2.71 eV, ε₁ is negative for one polarisation and positive for another, and that is the widest of several such stretches. But to count as hyperbolic it has to be larger in size than ε₂ in both, and no such range is 0.05 eV wide. Within that stretch it comes nearest at 2.56 eV, where ε is −1.6 + 20i along c and 2.6 + 18i along b.", "The order of its spins splits polarisations that the structure makes alike, so its contrast between polarisations and any hyperbolic range may owe something to that order, and aren't given as values."]}, "run_times": {"this_property": ["r²SCAN single point with independent-particle optics (8 atoms, 2,048 k-points, 123 bands, k·p interpolation between the k-points, spin-polarised): 3.4 min on 16 vCPUs (Intel Xeon)."]}}